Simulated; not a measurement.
{"step": "CH2CH* + O* → CH2C* + OH*", "face": "Rh(211)", "about": "Part of a network of reactions for the thermal atomic layer deposition of Rh on itself. The slab was cut from the crystal at rev-vdW-DF2's lattice (a = 3.811 Å), and is 8.4 Å thick, with its lowest 50% of atoms held. It has (111) terraces three atoms wide, between (100) steps. In rev-vdW-DF2's tests of this slab with Cl, CO and an adatom, a finer k-mesh than the energies' moved an energy of adsorption by up to 0.02 eV (1.3%), a wider cell (where the site was the same) by 0.006 eV (0.4%), and more held layers by 0.03 eV (1.7%), where the percentages are of those energies' mean size. The clean slab has no moment in rev-vdW-DF2, but r²SCAN+rVV10 has a magnetic state that is 2 meV an atom lower, which isn't used.", "method": "Plane-wave PAW DFT in our DFT code. rev-vdW-DF2 made the structures and vibrations, from starts that learned potentials proposed, and r²SCAN+rVV10, optB88-vdW and RPBE are single points on those structures. optB88-vdW is close kin to rev-vdW-DF2, so their agreement shows little, and RPBE has no dispersion, so it binds large fragments too weakly. A star marks what is adsorbed. Each fragment is alone in its cell on a clean face, where a film that grows is crowded and rough. Energies are electronic, with no zero-point energy unless they say so. The slab is Rh72, with its lowest 36 atoms held, in a cell of 1.07 nm² by 25 Å, with a dipole correction. Its k-mesh is 2×2 shifted for structures and 3×3 for energies, which are extrapolated from a Gaussian smearing of 0.2 eV. Each energy had a search for lower electronic states. rev-vdW-DF2's also tested for a magnet, and the other methods have spin only where it found one. Wavenumbers are with the slab held still, so by the reduced mass the stretch of a bond to one of its atoms is too low, by up to about half where that atom is much the lighter. Reactants and products are each at their lowest found, and apart, from runs that aren't among those timed here. Atoms count as bonded within 1.22 times the sum of their covalent radii plus 0.1 Å, and hollows of different stacking aren't told apart.", "search": "The learned potential PET-MAD began 18 scans and 40 guesses with the bonds half made, and refined the lowest, which it also tried at 24 other places. Another learned potential climbed from 32 copies of the lowest tops. DFT tried 2 of the lowest paths, and a lower one may exist. Moves between sites and conformers are taken to be faster than the step. One calculator jumped between all these structures, which is the likely cause of any warning on its trajectory's energy.", "known_errors": ["Against 15 barriers of small molecules on Ru, Rh, Ir and NiAl, derived from measurements (three are those of functionals that match molecular beams, one of them RPBE), the mean absolute error was 0.41 eV (46% of the mean size) in rev-vdW-DF2, 0.50 (55%) in r²SCAN+rVV10, 0.35 (39%) in optB88-vdW and 0.16 (18%) in RPBE. On average rev-vdW-DF2 put the 7 from the gas 0.56 eV (77%) too low, the 5 splittings on the surface 0.29 eV (31%) too low and the 3 recombinations 0.28 eV (22%) too high. In rev-vdW-DF2, 29 differences between them of over 0.2 eV (0.87 on average) were 58% off, and 86% had the right sign. So rev-vdW-DF2 missed our pass mark (0.2 eV and 25%, with differences under 50% off and 85% right in sign). RPBE met it. Trends between faces are barely tested. No measured case had a halogen, a precursor or a large ligand, or was on Mo or a silicide.", "A random 162 steps were searched again on PET-MAD alone, about three times as hard and from another seed. In rev-vdW-DF2 its top was over 0.1 eV lower (about 14% of a typical barrier) in 24, and that much higher in 11. Only 10 of the lower ones were converged saddles that lead to the products, and those were at most 0.5 eV lower.", "As a test of the program alone, VASP made r²SCAN+rVV10 single points on the same structures for 1099 steps of smaller fragments without spin. Its barriers differed from our DFT code's by a mean 0.004 eV (0.6% of their mean size), and by at most 0.03."], "outcome": "The top is a saddle that was converged on DFT's forces, with a negative curvature along its mode. DFT relaxations from its two sides gave the structures before and after it. Those could stop at 0.05 eV/Å, so either may be a shelf and no true minimum.", "top_above_the_reactants_eV": {"rev-vdW-DF2": 0.86, "r²SCAN+rVV10": 0.87, "optB88-vdW": 0.95, "RPBE": 1.21, "range": "0.35 eV, 36% of their mean size (0.09 eV without RPBE)"}, "reaction_energy_eV": {"rev-vdW-DF2": -0.52, "r²SCAN+rVV10": -0.69, "optB88-vdW": -0.4, "RPBE": -0.23, "range": "0.46 eV, 100% of their mean size (0.29 eV without RPBE)", "signs": "agree"}, "rates": {"about": "By transition-state theory, at kT/h over the highest in free energy of the top and the two sides, with no tunnelling, diffusion or count of equivalent paths. Where two fragments meet, a constant is per site, and is to be multiplied by both coverages. The adsorbate's atoms vibrate harmonically on a rigid slab, with imaginary modes and those under 50 cm⁻¹ raised to that, which understates the entropy of what is loosely bound.", "°C": [200, 300, 400], "forward": {"rev-vdW-DF2_zero_point_change_to_the_top_eV": -0.17, "rev-vdW-DF2_prefactor_over_the_top_at_300_°C_per_s": "2.8e+12", "log10_rate_constant_per_s": {"rev-vdW-DF2": [5.1, 6.4, 7.3], "r²SCAN+rVV10": [4.9, 6.3, 7.3], "optB88-vdW": [4.1, 5.6, 6.7], "RPBE": [1.4, 3.3, 4.7], "range": [3.7, 3.1, 2.6], "range_without_RPBE": [1.0, 0.8, 0.6]}}, "backward": {"rev-vdW-DF2_zero_point_change_to_the_top_eV": -0.13, "rev-vdW-DF2_prefactor_over_the_top_at_300_°C_per_s": "2.6e+12", "log10_rate_constant_per_s": {"rev-vdW-DF2": [-0.9, 1.4, 3.0], "r²SCAN+rVV10": [-2.9, -0.2, 1.7], "optB88-vdW": [-0.7, 1.6, 3.2], "RPBE": [-1.6, 0.8, 2.6], "range": [2.2, 1.8, 1.5], "range_without_RPBE": [2.2, 1.8, 1.5]}}}, "in_rev-vdW-DF2": {"apart": {"CH2CH*": "C to 2 Rh; C to 1 Rh", "O*": "O to 2 Rh", "CH2C*": "C to 3 Rh; C to 1 Rh", "OH*": "O to 2 Rh"}, "along_the_path": {"before": {"eV_against_the_top_on_the_structures_mesh": -0.48, "parting_C1–H2_Å": 1.1, "forming_H2–O6_Å": 2.35, "bonded": "C to 2 Rh; C to 1 Rh; O to 2 Rh"}, "top": {"eV_against_the_top_on_the_structures_mesh": 0.0, "parting_C1–H2_Å": 1.29, "forming_H2–O6_Å": 1.39, "bonded": "C to 3 Rh; C to 1 Rh; O to 2 Rh"}, "after": {"eV_against_the_top_on_the_structures_mesh": -1.12, "parting_C1–H2_Å": 2.77, "forming_H2–O6_Å": 0.98, "bonded": "C to 3 Rh; C to 1 Rh; O to 2 Rh"}}, "at_the_top": {"bonds_to_the_slab_Å": {"C1–Rh(s)": [1.99, 2.08, 2.32], "C3–Rh(s)": [2.14], "O6–Rh(s)": [1.96, 1.96]}, "own_bonds_Å": {"C1–H2": 1.29, "C1–C3": 1.44, "C3–H4": 1.1, "C3–H5": 1.1}, "bader_charge_e": -0.85, "bader_charges_e": {"C1": -0.39, "H2": 0.35, "C3": -0.1, "H4": 0.05, "H5": 0.05, "O6": -0.8}, "work_function_eV": {"clean": 5.15, "with_it": 5.11}, "d_band_centre_of_the_bonded_atoms_when_clean_eV": -1.76, "largest_move_of_a_slab_atom_Å": 0.14, "wavenumbers_cm-1": "1236i 157 174 309 363 389 397 501 572 612 882 935 970 1066 1140 1380 2954 3030", "structure_Å": "C1 0.00 0.00 0.46; H2 -1.16 -0.39 0.87; C3 1.12 -0.35 1.29; H4 1.48 0.38 2.02; H5 1.21 -1.39 1.63; O6 -2.27 -1.16 1.19; Rh(s) -0.40 -0.95 -1.35; Rh(s) -0.08 1.68 -0.61; Rh(s) 2.06 -0.08 -0.61; Rh(s) -1.79 -2.70 0.08; Rh(s) -3.86 -0.87 0.09"}}, "run_times": ["a search for a fragment's poses with the learned potential PET-MAD (77 atoms): 124 s on 16 vCPUs (AMD EPYC).", "a search for a step's saddles with the learned potential PET-MAD (78 atoms): 1,845 s on 16 vCPUs (AMD EPYC).", "rev-vdW-DF2 search for a saddle and its ends in our DFT code, with the learned potential PET-MAD choosing the steps (78 atoms): 851 s on 16 vCPUs (Intel Xeon).", "rev-vdW-DF2 relaxation of a slab in our DFT code (72 atoms): 34 s on 16 vCPUs (AMD EPYC).", "rev-vdW-DF2 single point on a slab in our DFT code, with a search for lower electronic states, 3 runs (72 to 78 atoms): 25 to 393 s each on 16 vCPUs (AMD EPYC).", "r²SCAN+rVV10 single point on a slab in our DFT code, with a search for lower electronic states, 2 runs (72 to 78 atoms): 122 to 141 s each on 16 vCPUs (AMD EPYC).", "optB88-vdW single point on a slab in our DFT code, with a search for lower electronic states, 2 runs (72 to 78 atoms): 38 to 106 s each on 16 vCPUs (AMD EPYC, Intel Xeon).", "RPBE single point on a slab in our DFT code, with a search for lower electronic states, 2 runs (72 to 78 atoms): 29 to 131 s each on 16 vCPUs (AMD EPYC, Intel Xeon).", "searches for saddles and their ends with a learned potential, and not DFT (78 atoms): 13 s on one shared H100.", "rev-vdW-DF2 force constants of an adsorbate by finite differences in our DFT code (78 atoms): 1,070 s on 16 vCPUs (Intel Xeon)."]}